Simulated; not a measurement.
{"film": "amorphous InGaZnO₄", "defect": "one added F", "series": "Added F atoms in amorphous InGaZnO₄, from site to site", "method": "Plane-wave PAW DFT in our DFT code, at the one k-point (¼, ¼, ¼) and at the film's own fixed lattice. r²SCAN found the structures, with the middle of a smooth cutoff at 330 eV in the searches and then at 540 eV. HSE06, DD-PBE0 and HISS are single points at those structures, at 510 eV. DD-PBE0 has 1/ε∞ = 0.276 of exact exchange, by the film's calculated ε∞, and HISS is a double range-separated hybrid. An even number of electrons was relaxed without spin, and then tested for a lower magnetic state in r²SCAN, but not in the hybrids. \"HSE06, relaxed\" is no single point, but has each structure converged again in HSE06. At each charge DFT relaxed starting structures about the site. Where a first round of those gave a form of the wanted sort, with an even number of electrons, a learned potential proposed more. The lowest form of that sort was taken, which needn't be the lowest in the cell. Where hops were searched, it then settled, step by step, into any lower minimum that it reaches with its charge kept, either over less than 0.2 eV or, if that minimum is no hop away, by a way no higher than its lowest hop. The film wasn't annealed about it. Only the ion F⁻ was searched, between the film's atoms or in the place of an O that it pushes out. The first starts lay within about 3.5 Å of the chosen O, and were followed wherever they relaxed to. A formation energy has the Fermi level at the same method's conduction edge, counts F from ½F₂ at rest, and has Kumagai and Oba's correction for a charge's images. The edges are from a 2×2×2 mesh through Γ. Electrons that spread over more than a quarter of the atoms are the band's, and give no value. Atoms' charges and spins, lengths and harmonic wavenumbers are r²SCAN's, the last with all but the defect's own atoms held. A free energy adds the ideal gases, those atoms' modes and an O₂'s spin states, less the chosen O's three modes for each O of the film that those atoms include or replace, and no other change in the film's vibrations or edges. To see whether the glass itself had relaxed, each of r²SCAN's forms was undone and relaxed, which can miss a gain. A form one hop away wasn't, and may include one. It's the end of a hop that was recorded, and others may end lower. In, Ga and Zn count as bonded to O, F or N within 2.65, 2.35 and 2.5 Å, and to Cl within 0.35 more. Two anions are bonded within 2.1 Å, or 2.3 with Cl. A metal's count of O leaves out an added O₂. Its bond to O is broken or made if it passes that length by 0.15 Å on both sides. Coordinates are in Å from the middle of the defect's anions, or from the O that has most of a lone hole, as are a form's distances to the chosen site and to other forms. The film's change leaves out any atom that is added or taken out, with its bonds.", "film's_making": "The film is modelled by 8 cubic, periodic and stoichiometric cells of 168 atoms, with no surface and no hydrogen of their own. A learned potential cooled each from a melt, at 10 K/ps from 1,900 to 700 K, at no pressure. r²SCAN relaxed the cells to zero pressure, though a cube keeps a shear stress of about 1 GPa, and aged them: it put a vacancy (neutral, and +2) or a proton at each O, or a hydride beside each metal atom, relaxed, undid that and relaxed again, and kept any form that was over 0.04 eV lower with no O–O or metal–metal bond. A wider search can still find lower ones. A sputtered or ALD film isn't made so, and its structure may differ.", "known_errors": "At 30 sites of ten such defects in three compositions, r²SCAN's search was repeated with up to twice the starts and other random shakes. Of their 55 forms, 51 kept their energy within 0.05 eV. The other four differed by 0.3 to 0.5 eV (20 to 35% of r²SCAN's mean gap), two each way, so a search can miss a lower form. In cells four times as large, relaxed again in r²SCAN at the lower cutoff and with no new search, 55 formation energies moved by 0.13 eV, and 39 levels by 0.12 (root mean squares; both about 9% of that gap). Those of charged added O, of two holes and of two trapped electrons moved by up to 0.5. At the same structures, 16 r²SCAN levels differed in VASP by 0.04 eV, and 47 formation energies by 0.08 (root mean squares; 3 and 6% of that gap).", "lab_check": "No energy or level of this defect in an amorphous film was compared with a measurement, so those and their trends with composition are unchecked. In crystals, the enthalpies of making ZnF₂ and GaF₃ from their metals' oxides and F₂, with O₂ given off, were compared with measured ones, at 298 K and with r²SCAN's harmonic modes. HSE06's were 2.5% off (0.05 eV for each F; a root mean square), within our bar of 0.2 eV, r²SCAN's and DD-PBE0's 3%, and HISS's 6%. HSE06's gap of amorphous InGaZnO₄ is 21% under measured ones, and DD-PBE0's and HISS's are 8 to 9% over.", "cell": {"atoms": "In24 Ga24 Zn24 O96", "side_Å": 12.96, "film's_density_g/cm³": 5.84}, "site": "cell 4, site 136, an O that was chosen at random, apart from its cell's others", "cell's_gap_eV": {"r²SCAN": 1.54, "HSE06": 2.65, "DD-PBE0": 3.6, "HISS": 3.55, "HSE06, relaxed": 2.73}, "calculated_static_permittivity_in_the_correction": 13.1, "charges": [{"charge": "−1", "starting_structures": "45", "it_is": "a fluoride ion", "its_anions": [{"atom": "F", "its_metals_(and_how_many_O_each_has)": "Zn at 2.11 Å (3 O), In at 2.25 Å (5 O), In at 2.26 Å (5 O)", "Bader_charge_e": -0.81}], "from_the_chosen_site_Å": 4.54, "film's_change": {"furthest_move": "O by 1.96 Å", "move_over_0.5_Å": "2 O", "bonds_broken": "2 In–O and 1 Zn–O", "bonds_made": "1 In–O and 1 Zn–O"}, "atoms_within_3.5_Å_xyz": "F 0.00 0.00 0.00; Zn 0.60 0.12 -2.02; In -1.15 1.93 -0.12; In 0.03 -0.10 2.26; O 2.21 0.80 -1.20; O -1.47 -1.43 1.73; O -0.35 1.79 -2.09; Ga 2.17 1.69 0.40; O -2.73 0.57 -0.55; O 1.94 0.79 1.96; O -1.23 1.60 2.06; O 0.80 3.00 0.55; In -0.03 -2.95 -1.36; O 2.22 -2.36 -0.59; O 0.15 -1.50 -2.93; O 0.89 -2.16 2.40; In -3.21 -0.76 0.93", "its_own_atoms'_wavenumbers_cm⁻¹": [367, 270, 196], "formation_energy_eV": {"r²SCAN": -3.03, "HSE06": -2.93, "DD-PBE0": -3.37, "HISS": -3.49, "HSE06, relaxed": -2.94}, "of_which_the_images'_correction_in_r²SCAN_eV": 0.07, "to_add_for_a_free_energy_eV": {"against": "1 bar of F₂", "100 °C": 0.32}}], "note_on_the_runs": "A run of rough relaxations has up to four, with the time of all and the steps of the longest.", "run_times": ["rough r²SCAN relaxations of a search, in our DFT code, 14 runs (168 to 169 atoms): 55 to 1,148 s each on 4 vCPUs (AMD EPYC, Intel Xeon).", "relaxations with a learned potential, and not DFT (169 atoms): 8 s on one shared H100.", "r²SCAN relaxation and single point, in our DFT code (169 atoms): 668 s on 8 vCPUs (Intel Xeon).", "single points in HSE06, DD-PBE0, HISS, with the search for lower states, in our DFT code (169 atoms): 43 s on one H100.", "HSE06 relaxation and single point, in our DFT code (169 atoms): 23 s on one H100.", "r²SCAN force constants by finite differences, in our DFT code, 2 runs (168 to 169 atoms): 260 to 389 s each on 8 vCPUs (AMD EPYC, Intel Xeon).", "the molecule F₂ in each method, with its modes, in our DFT code (2 atoms): 120 s on 8 vCPUs (AMD EPYC).", "r²SCAN relaxation and single point, in our DFT code (168 atoms): 13 s on one H200.", "single points in HSE06, DD-PBE0, HISS, with the search for lower states, in our DFT code (168 atoms): 51 s on one H200.", "HSE06 relaxation and single point, in our DFT code (168 atoms): 25 s on one H200.", "single points in r²SCAN, HSE06, DD-PBE0, HISS, with the search for lower states, in our DFT code (168 atoms): 118 s on one H200.", "single points in HSE06, with the search for lower states, in our DFT code (168 atoms): 38 s on one H200."]}